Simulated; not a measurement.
{"formula": "K3YBi2Te6", "space_group": "C2/m", "property": "spin–orbit splittings at the band edges", "method": {"name": "r²SCAN with spin–orbit coupling", "program": "dft", "known_error": "In our tests on 11 semiconductors with no atom heavier than tellurium, r²SCAN's split-off energies were typically 5% under the measured ones (in Carrier and Wei, arXiv:cond-mat/0403409), while its gaps are usually too narrow, and its spin splittings have had only one test against measurement (Sakano et al., arXiv:1205.3005)."}, "notes": ["The bands, and so the gap, were made self-consistent with spin–orbit coupling, with no atom moved.", "The crystal has an inversion, which with time reversal keeps every level twofold, so no band's spins are split.", "Coordinates of k are in the reciprocal axes of the conventional cell.", "The remaining notes are on the crystal's structure and ground state.", "Without spin–orbit coupling, the gap in r²SCAN+rVV10 of a compound of Pb, Bi or Po can be far wider than the real one, as it is in PbTe and Bi₂Te₃.", "With spin–orbit coupling a gap in r²SCAN+rVV10 is usually too narrow, so it needn't be nearer the real one than the gap without."], "structure": {"cell": {"a": 7.833, "b": 13.566, "c": 8.531, "beta": 107.82}, "sites": [["K", "2a", 0, 0, 0], ["K", "4g", 0, 0.3307, 0], ["Y", "2d", 0, 0.5, 0.5], ["Bi", "4h", 0, 0.1663, 0.5], ["Te", "4i", 0.2422, 0, 0.7142], ["Te", "8j", 0.2356, 0.3353, 0.7131]], "relaxed_in": "r²SCAN+rVV10", "starting_structure": "a calculated one from the Alexandria database"}, "values": {"r²SCAN_gap_without_the_coupling_eV": 2.07, "r²SCAN_gap_with_the_coupling_eV": 1.31, "valence_top_at": "near k = (0.27, 0, −0.08)", "conduction_bottom_at": "zone-boundary point k = (0, 0, 0.5)", "valence_spin_splitting_meV": 0, "valence_spin_splitting_coefficient_α_eV_Å": 0, "conduction_spin_splitting_meV": 0, "conduction_spin_splitting_coefficient_α_eV_Å": 0}, "ground_state": {"method": "r²SCAN+rVV10", "program": "dft", "energy_above_hull_meV_per_atom": 3, "magnetic_order": "none"}, "notes_on_the_results": {"notes": ["Without the coupling, the conduction edge at the zone-boundary point k = (0, 0, 0.5) has three levels within 568 meV. With it, the second pair of levels there lies 1.02 eV higher than the first, and the third 1.27 eV higher. The closest fit to one threefold level has a split-off energy of 1.04 eV. That doesn't count as a value, since levels so far apart may be unrelated, and fit by chance.", "Without the coupling, the valence edge isn't a threefold level that lies clear of the other bands, so it gets no split-off energy."]}, "run_times": {"this_property": ["r²SCAN single point, 2 runs (12 atoms): 10 s (3×3×3 k-mesh) and 21 s (100 k-points) on 4 vCPUs (Intel Xeon).", "r²SCAN single point with band energies, 2 runs (12 atoms, 3×3×3 k-mesh): 9 s (bands at 60 k-points) and 10 s (bands at 81 k-points) on 16 vCPUs (Intel Xeon).", "r²SCAN+SOC single point with band energies (12 atoms, 3×3×3 k-mesh, with a search for the band edges over many further k-points): 24 s on 16 vCPUs (Intel Xeon).", "Together these used 14 vCPU-minutes."]}}